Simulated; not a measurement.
{"step": "SiF2N(CH3)2* → SiFN(CH3)2* + F*", "face": "ZrSi₂(021)", "about": "Part of a network of reactions for the thermal atomic layer deposition of ZrSi2 on itself. The slab was cut from the crystal at rev-vdW-DF2's lattice (a = 3.698, b = 14.789, c = 3.674 Å), and is 8.9 Å thick, with its lowest 56% of atoms held and Si outermost. In rev-vdW-DF2 it had the lowest surface energy, by only 2.8%, of 36 endings of 9 low-index faces that aren't polar, each in its smallest cell, at chemical potentials midway between those of the film's equilibria with its two neighbouring solids. In rev-vdW-DF2's tests of this slab with Cl, CO and an adatom, a finer k-mesh than the energies' moved an energy of adsorption by up to 0.02 eV (1.3%), a wider cell (where the site was the same) by 0.03 eV (2.3%), and more held layers by 0.10 eV (7.1%), where the percentages are of those energies' mean size. By rev-vdW-DF2's static energies this ending would take up more Si even at the film's Si-poor limit, so a lone fragment here binds to a face that would probably be partly covered.", "method": "Plane-wave PAW DFT in our DFT code. rev-vdW-DF2 made the structures and vibrations, from starts that learned potentials proposed, and r²SCAN+rVV10, optB88-vdW and RPBE are single points on those structures. optB88-vdW is close kin to rev-vdW-DF2, so their agreement shows little, and RPBE has no dispersion, so it binds large fragments too weakly. A star marks what is adsorbed. Each fragment is alone in its cell on a clean face, where a film that grows is crowded and rough. Energies are electronic, with no zero-point energy unless they say so. The slab is Zr18Si36, with its lowest 30 atoms held, in a cell of 0.92 nm² by 27.5 Å, with a dipole correction. Its k-mesh is 2×2 shifted for structures and 3×3 for energies, which are extrapolated from a Gaussian smearing of 0.2 eV. Each energy had a search for lower electronic states. rev-vdW-DF2's also tested for a magnet, and the other methods have spin only where it found one. Wavenumbers are with the slab held still, so by the reduced mass the stretch of a bond to one of its atoms is too low, by up to about half where that atom is much the lighter. Reactants and products are each at their lowest found, and apart, from runs that aren't among those timed here. Atoms count as bonded within 1.22 times the sum of their covalent radii plus 0.1 Å, and hollows of different stacking aren't told apart.", "search": "The learned potential PET-MAD began 18 scans and 40 guesses with the bonds half made, and refined the lowest, which it also tried at 24 other places. Another learned potential climbed from 32 copies of the lowest tops. DFT tried 4 of the lowest paths, and a lower one may exist. Moves between sites and conformers are taken to be faster than the step. One calculator jumped between all these structures, which is the likely cause of any warning on its trajectory's energy.", "known_errors": ["Against 15 barriers of small molecules on Ru, Rh, Ir and NiAl, derived from measurements (three are those of functionals that match molecular beams, one of them RPBE), the mean absolute error was 0.41 eV (46% of the mean size) in rev-vdW-DF2, 0.50 (55%) in r²SCAN+rVV10, 0.35 (39%) in optB88-vdW and 0.16 (18%) in RPBE. On average rev-vdW-DF2 put the 7 from the gas 0.56 eV (77%) too low, the 5 splittings on the surface 0.29 eV (31%) too low and the 3 recombinations 0.28 eV (22%) too high. In rev-vdW-DF2, 29 differences between them of over 0.2 eV (0.87 on average) were 58% off, and 86% had the right sign. So rev-vdW-DF2 missed our pass mark (0.2 eV and 25%, with differences under 50% off and 85% right in sign). RPBE met it. Trends between faces are barely tested. No measured case had a halogen, a precursor or a large ligand, or was on Mo or a silicide.", "A random 162 steps were searched again on PET-MAD alone, about three times as hard and from another seed. In rev-vdW-DF2 its top was over 0.1 eV lower (about 14% of a typical barrier) in 24, and that much higher in 11. Only 10 of the lower ones were converged saddles that lead to the products, and those were at most 0.5 eV lower.", "As a test of the program alone, VASP made r²SCAN+rVV10 single points on the same structures for 1099 steps of smaller fragments without spin. Its barriers differed from our DFT code's by a mean 0.004 eV (0.6% of their mean size), and by at most 0.03."], "outcome": "The top is a saddle that was converged on DFT's forces, with a negative curvature along its mode. DFT relaxations from its two sides gave the structures before and after it. Those could stop at 0.05 eV/Å, so either may be a shelf and no true minimum.", "top_above_the_reactants_eV": {"rev-vdW-DF2": 1.16, "r²SCAN+rVV10": 1.32, "optB88-vdW": 1.19, "RPBE": 1.3, "range": "0.16 eV, 13% of their mean size (0.16 eV without RPBE)"}, "reaction_energy_eV": {"rev-vdW-DF2": 0.05, "r²SCAN+rVV10": 0.05, "optB88-vdW": 0.15, "RPBE": 0.1, "range": "0.10 eV, of values near zero (0.10 eV without RPBE)", "signs": "agree"}, "rates": {"about": "By transition-state theory, at kT/h over the highest in free energy of the top and the two sides, with no tunnelling, diffusion or count of equivalent paths. Where two fragments meet, a constant is per site, and is to be multiplied by both coverages. The adsorbate's atoms vibrate harmonically on a rigid slab, with imaginary modes and those under 50 cm⁻¹ raised to that, which understates the entropy of what is loosely bound.", "°C": [200, 300, 400], "forward": {"rev-vdW-DF2_zero_point_change_to_the_top_eV": -0.04, "rev-vdW-DF2_prefactor_over_the_top_at_300_°C_per_s": "1.4e+12", "log10_rate_constant_per_s": {"rev-vdW-DF2": [0.2, 2.3, 3.8], "r²SCAN+rVV10": [-1.5, 0.9, 2.6], "optB88-vdW": [-0.2, 2.0, 3.6], "RPBE": [-1.4, 1.0, 2.7], "range": [1.7, 1.4, 1.2], "range_without_RPBE": [1.7, 1.4, 1.2]}}, "backward": {"rev-vdW-DF2_zero_point_change_to_the_top_eV": -0.01, "rev-vdW-DF2_prefactor_over_the_top_at_300_°C_per_s": "5.6e+12", "log10_rate_constant_per_s": {"rev-vdW-DF2": [1.0, 3.1, 4.6], "r²SCAN+rVV10": [-0.6, 1.8, 3.4], "optB88-vdW": [1.7, 3.7, 5.0], "RPBE": [0.1, 2.3, 3.9], "range": [2.3, 1.9, 1.6], "range_without_RPBE": [2.3, 1.9, 1.6]}}}, "in_rev-vdW-DF2": {"apart": {"SiF2N(CH3)2*": "Si to 1 Si and 1 Zr; F to 1 Zr", "SiFN(CH3)2*": "Si to 2 Si and 1 Zr", "F*": "F to 1 Si and 1 Zr"}, "along_the_path": {"before": {"eV_against_the_top_on_the_structures_mesh": -0.39, "parting_Si10–F12_Å": 1.77, "bonded": "Si to 2 Si and 2 Zr; F to 1 Zr (×2)"}, "top": {"eV_against_the_top_on_the_structures_mesh": 0.0, "parting_Si10–F12_Å": 2.48, "bonded": "Si to 2 Si and 2 Zr; F to 1 Zr; F to 1 Si and 1 Zr"}, "after": {"eV_against_the_top_on_the_structures_mesh": -0.93, "parting_Si10–F12_Å": 4.94, "bonded": "N to 1 Zr; Si to 2 Si and 2 Zr; F to 1 Si and 1 Zr"}}, "at_the_top": {"bonds_to_the_slab_Å": {"Si10–Si(s)": [2.38, 2.41], "Si10–Zr(s)": [3.03, 3.2], "F11–Zr(s)": [2.51], "F12–Zr(s)": [2.18], "F12–Si(s)": [2.26]}, "own_bonds_Å": {"C1–N5": 1.46, "N5–C6": 1.46, "N5–Si10": 1.71, "Si10–F11": 1.7}, "bader_charge_e": -0.76, "bader_charges_e": {"C1": 0.36, "N5": -1.44, "C6": 0.34, "Si10": 1.6, "F11": -0.89, "F12": -0.79}, "work_function_eV": {"clean": 4.95, "with_it": 4.31}, "d_band_centre_of_the_bonded_atoms_when_clean_eV": 1.29, "largest_move_of_a_slab_atom_Å": 0.16, "wavenumbers_cm-1": "146i 51 60 80 127 147 173 182 185 215 226 265 310 345 352 385 624 691 975 1055 1077 1124 1158 1271 1398 1420 1424 1432 1445 1467 2888 2898 2942 2949 3001 3013", "structure_Å": "C1 0.00 0.00 3.31; H2 0.45 -0.05 4.32; H3 0.53 -0.71 2.66; H4 -1.05 -0.32 3.37; N5 0.12 1.36 2.80; C6 -0.55 2.36 3.62; H7 -1.63 2.15 3.72; H8 -0.43 3.36 3.17; H9 -0.09 2.39 4.62; Si10 0.41 1.68 1.15; F11 1.30 3.12 1.18; F12 -1.35 -0.01 0.71; Zr(s) -0.45 -0.26 -1.26; Zr(s) 1.71 2.94 -1.28; Si(s) -1.13 2.54 -0.44; Si(s) 2.10 0.30 0.13; Si(s) -3.20 -0.68 -0.39"}}, "run_times": ["a search for a fragment's poses with the learned potential PET-MAD (66 atoms): 411 s on 16 vCPUs (AMD EPYC).", "a search for a step's saddles with the learned potential PET-MAD (66 atoms): 1,096 s on 16 vCPUs (Intel Xeon).", "rev-vdW-DF2 search for a saddle and its ends in our DFT code, with the learned potential PET-MAD choosing the steps, 2 runs (66 atoms): 350 to 1,119 s each on 16 vCPUs (Intel Xeon).", "rev-vdW-DF2 relaxation of a slab in our DFT code (54 atoms): 18 s on 16 vCPUs (AMD EPYC).", "rev-vdW-DF2 single point on a slab in our DFT code, with a search for lower electronic states, 3 runs (54 to 66 atoms): 10 to 330 s each on 16 vCPUs (AMD EPYC, Intel Xeon).", "r²SCAN+rVV10 single point on a slab in our DFT code, with a search for lower electronic states, 2 runs (54 to 66 atoms): 173 to 227 s each on 16 vCPUs (Intel Xeon).", "optB88-vdW single point on a slab in our DFT code, with a search for lower electronic states, 2 runs (54 to 66 atoms): 23 to 75 s each on 16 vCPUs (AMD EPYC, Intel Xeon).", "RPBE single point on a slab in our DFT code, with a search for lower electronic states, 2 runs (54 to 66 atoms): 34 to 42 s each on 16 vCPUs (AMD EPYC, Intel Xeon).", "searches for saddles and their ends with a learned potential, and not DFT (66 atoms): 32 s on one shared H100.", "rev-vdW-DF2 force constants of an adsorbate by finite differences in our DFT code, 2 runs (66 atoms): 228 to 813 s each on 16 vCPUs (AMD EPYC, Intel Xeon)."]}